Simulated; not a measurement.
{"formula": "TlYHgF6", "space_group": "P312", "property": "spin–orbit splittings at the band edges", "method": {"name": "r²SCAN with spin–orbit coupling", "program": "dft", "known_error": "In our tests on 11 semiconductors with no atom heavier than tellurium, r²SCAN's split-off energies were typically 5% under the measured ones (in Carrier and Wei, arXiv:cond-mat/0403409), while its gaps are usually too narrow, and its spin splittings have had only one test against measurement (Sakano et al., arXiv:1205.3005)."}, "notes": ["The bands, and so the gap, were made self-consistent with spin–orbit coupling, with no atom moved.", "Coordinates of k are in the reciprocal axes of the conventional cell.", "The remaining notes are on the crystal's structure and ground state.", "The gap of a halide in r²SCAN is typically 25 to 35% too narrow, by our tests."], "structure": {"cell": {"a": 6.15, "c": 5.44}, "sites": [["Tl", "1a", 0, 0, 0], ["Y", "1d", "1/3", "2/3", 0.5], ["Hg", "1f", "2/3", "1/3", 0.5], ["F", "6l", 0.0161, 0.3835, 0.712]], "relaxed_in": "r²SCAN", "starting_structure": "a calculated one from the Alexandria database"}, "values": {"r²SCAN_gap_without_the_coupling_eV": 3.36, "r²SCAN_gap_with_the_coupling_eV": 3.31, "valence_top_at": "near k = (0.67, −0.33, 0.21)", "conduction_bottom_at": "A", "valence_spin_splitting_meV": 6, "conduction_spin_splitting_meV": 0, "conduction_spin_splitting_coefficient_α_eV_Å": 0.07}, "ground_state": {"method": "r²SCAN", "program": "dft", "energy_above_hull_meV_per_atom": 124, "magnetic_order": "none"}, "notes_on_the_results": {"notes": ["Without the coupling, neither edge is a threefold level that lies clear of the other bands, so no split-off energy is given.", "Spins at the valence edge: the band's two branches lie 6.4 meV apart. The edge is a valley away from the k-points at which time reversal makes them meet, so it has no linear coefficient.", "Spins at the conduction edge: the band's two branches lie within 1 meV of each other. Near A they part by 2αk, with a linear coefficient α of 0.07 eV Å across [0 0 1] and next to nothing along it. The spins point towards the point or away from it, in a radial pattern, one way where k lies along [0 0 1] and the other way where it lies across that. Their component along any one axis makes up at most 50% of their squared length, with each direction of k weighted by its splitting squared. Rashba's pattern makes up 0% of the spins' squared length, with the same weights."]}, "run_times": {"this_property": ["r²SCAN+SOC single point with band energies (9 atoms, 80 k-points, with a search for the band edges over many further k-points): 18 s on 16 vCPUs (Intel Xeon)."]}}